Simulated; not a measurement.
{"formula": "AlPoCl", "space_group": "Pnnm", "property": "spin–orbit splittings at the band edges", "method": {"name": "r²SCAN with spin–orbit coupling", "program": "dft", "known_error": "In our tests on 11 semiconductors with no atom heavier than tellurium, r²SCAN's split-off energies were typically 5% under the measured ones (in Carrier and Wei, arXiv:cond-mat/0403409), while its gaps are usually too narrow, and its spin splittings have had only one test against measurement (Sakano et al., arXiv:1205.3005)."}, "notes": ["The bands, and so the gap, were made self-consistent with spin–orbit coupling, with no atom moved.", "The crystal has an inversion, which with time reversal keeps every level twofold, so no band's spins are split.", "The remaining notes are on the crystal's structure and ground state.", "Nearly all the compounds of Po from which the hull is built are copies of like elements' compounds, so a missing competing phase is likelier than usual.", "Without spin–orbit coupling, the gap in r²SCAN+rVV10 of a compound of Pb, Bi or Po can be far wider than the real one, as it is in PbTe and Bi₂Te₃.", "With spin–orbit coupling a gap in r²SCAN+rVV10 is usually too narrow, so it needn't be nearer the real one than the gap without."], "values": {"r²SCAN_gap_without_the_coupling_eV": 2.77, "r²SCAN_gap_with_the_coupling_eV": 2.18, "valence_top_at": "Γ", "conduction_bottom_at": "Γ", "valence_spin_splitting_meV": 0, "valence_spin_splitting_coefficient_α_eV_Å": 0, "conduction_spin_splitting_meV": 0, "conduction_spin_splitting_coefficient_α_eV_Å": 0}, "structure": {"cell": {"a": 5.969, "b": 14.698, "c": 4.211}, "sites": [["Al", "4g", 0.0298, 0.1828, 0], ["Po", "4g", 0.243, 0.3474, 0], ["Cl", "4g", 0.2613, 0.0719, 0]], "relaxed_in": "r²SCAN+rVV10", "starting_structure": "a guess, made by putting other elements into another crystal's structure, with its cell estimated from like compounds, by learned potentials and a fit to DFT's volumes"}, "ground_state": {"method": "r²SCAN+rVV10", "program": "dft", "energy_above_hull_meV_per_atom": 5, "magnetic_order": "none"}, "notes_on_the_results": {"notes": ["Without the coupling, the conduction edge at Γ has three levels within 191 meV. With it, the second pair of levels there lies 281 meV higher than the first, and the third 340 meV higher. The closest fit to one threefold level has a split-off energy of 266 meV. That doesn't count as a value, since without the coupling another level lies 378 meV higher, and the coupling here may be strong enough to mingle the two.", "Without the coupling, the valence edge isn't a threefold level that lies clear of the other bands, so it gets no split-off energy."]}, "run_times": {"this_property": ["r²SCAN single point, 2 runs (12 atoms): 19 s (24 k-points) and 42 s (100 k-points) on 4 vCPUs (Intel Xeon).", "r²SCAN single point with band energies (12 atoms, 24 k-points, bands at 57 k-points): 13 s on 16 vCPUs (Intel Xeon).", "r²SCAN single point with band energies (12 atoms, 24 k-points, bands at 4 k-points): 24 s on 4 vCPUs (Intel Xeon).", "r²SCAN+SOC single point with band energies (12 atoms, 24 k-points, with a search for the band edges over many further k-points): 4.7 min on 16 vCPUs (Intel Xeon).", "Together these used 84 vCPU-minutes."]}}